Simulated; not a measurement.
{"formula": "YbIrIn5", "space_group": "P4/mmm", "property": "surface energy and work function", "of": {"face": "(1 0 0)", "terminations": ["YbIrIn2, with 3 In at 2.32 Å beneath it as cut", "3 In, with YbIrIn2 at 2.32 Å beneath it as cut"]}, "method": {"name": "r²SCAN on a slab", "program": "dft", "known_error": "In our r²SCAN tests, work functions were 0.2 eV too low on average and up to 0.7 (37 faces of 16 crystals), and five elements' mean surface energies within 21% of measurement; compounds' are untested."}, "notes": ["The surface stress is rough: in our test on one face of a metal, it went from 0.8 to 1.9 N/m with the mesh and the thickness.", "The cut breaks 17.4 In–In (3.22 to 3.28 Å), 11.6 Yb–In (3.22 to 3.28 Å) and 5.8 Ir–In (2.76 Å) bonds per nm², for the two new faces together.", "The slab's two sides differ, so its energy and stress are their means, and any pair of numbers is in the order of the terminations.", "The slab is bare and stoichiometric. A learned potential (PET-OMat) chose its cut and starting positions, from which r²SCAN relaxed it, with its middle held. A reconstruction may have been missed, and no other thickness was tried.", "The values leave out spin–orbit coupling.", "The remaining notes are on the crystal's structure and ground state.", "r²SCAN binds trivalent Yb too weakly, by about 0.6 eV for each Yb atom beyond its usual error, and divalent YbCl₂ by 0.4, in our tests against measurement. It also puts Yb's filled 4f levels too high, which narrows the gap of a compound of divalent Yb or closes it."], "values": {"mean_surface_energy_J_per_m2": 0.99, "work_function_eV": [3.99, 4.37], "mean_tensile_surface_stress_averaged_over_directions_N_per_m": 1.4, "outer_atoms_move_out_from_slab_middle_A": [{"Yb": 0.05, "Ir": -0.13, "In": 0.24}, {"In": 0.08}]}, "structure": {"cell": {"a": 4.635, "c": 7.448}, "sites": [["Yb", "1a", 0, 0, 0], ["Ir", "1b", 0, 0, 0.5], ["In", "1c", 0.5, 0.5, 0], ["In", "4i", 0, 0.5, 0.2996]], "relaxed_in": "r²SCAN", "starting_structure": "a measured one from the Crystallography Open Database", "slab": {"atoms": 21, "thickness_A": 13.9, "surface_cell": {"a": 4.64, "b": 7.45, "gamma": 90.0}}}, "ground_state": {"method": "r²SCAN", "program": "dft", "energy_above_hull_meV_per_atom": 0, "magnetic_order": "none"}, "notes_on_the_results": {"notes": ["Another cut of this face gives 1.01 J/m².", "The remaining notes are on the crystal's structure and ground state.", "Spin–orbit coupling takes the ground state's density of states at the Fermi level from 0.37 to 0.49 per eV per atom."]}, "run_times": {"this_property": ["The learned potential PET-OMat, first guess at the structure, which DFT may not use (7 atoms): 7 s on 4 vCPUs (AMD EPYC).", "The learned potential PET-OMat, screening and relaxations of candidate slabs, 3 runs (at most 112 atoms): from 57 s (1 face) to 4.9 min (13 faces) on 16 vCPUs, summing to 6.8 min.", "r²SCAN relaxation in a fixed cell, 5 runs (cell with vacuum): from 24 s (14 atoms, 64 k-points, 4 steps) to 2.1 min (35 atoms, 24 k-points, 6 steps) on 16 vCPUs (Intel Xeon), summing to 5.8 min.", "r²SCAN single point, 6 runs: from 15 s (14 atoms, 9×9×9 k-mesh) to 1.8 min (42 atoms, 48 k-points, cell with vacuum) on 16 vCPUs (Intel Xeon), summing to 6.3 min.", "r²SCAN single point, 4 runs: from 25 s (7 atoms, 1,296 k-points) to 72 s (7 atoms, 1,458 k-points) on 4 vCPUs (Intel Xeon), summing to 3.7 min.", "Together these used 5.3 vCPU-hours.", "These runs were for 5 cuts of its faces together."]}}